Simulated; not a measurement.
{"formula": "C10H10N2O", "space_group": "P-1", "property": "Bader charges", "method": {"name": "r²SCAN+rVV10, with Bader's analysis of the density", "program": "our DFT code", "known_error": "In our tests on over 100 crystals, our DFT code's and VASP's mean charges of an element differed by 0.01 e in the median, and by about 0.3 e at most, in perchlorates, where our DFT code's match a calculation with all the electrons."}, "notes": ["Sites are numbered by element in the order of the structure's list, and are given only where an element's atoms differ by 0.05 e or more.", "A Bader charge is not an oxidation state: in a salt it's usually smaller, and in an alloy it also counts how the atoms share the space.", "Our own script averages the atoms' charges, and gives any maximum of the density on a bond between two like atoms of a non-metal or metalloid to those atoms.", "The remaining notes are on the crystal's structure and ground state.", "In a crystal of molecules, the gap in r²SCAN+rVV10 was typically 35 to 45% narrower than by G₀W₀ in our tests."], "values": {"mean_charges_e": {"C": 0.19, "H": 0.1, "O": -1.24, "N": -0.86}, "charges_of_unlike_sites_e": {"C1": -0.03, "C2": -0.02, "C3": 0.68, "C4": -0.05, "C5": -0.04, "C6": 1.5, "C7": -0.05, "C8": -0.01, "C9": -0.04, "C10": -0.02, "H1": 0.52, "H2": 0.05, "H3": 0.04, "H4": 0.06, "H5": 0.07, "H6": 0.06, "H7": 0.03, "H8": 0.06, "H9": 0.06, "H10": 0.08, "N1": -0.92, "N2": -0.81}, "mean_basin_volumes_Å3": {"C": 9.4, "H": 5.7, "O": 17.8, "N": 13.6}}, "structure": {"cell": {"a": 5.603, "b": 7.489, "c": 10.144, "alpha": 107.26, "beta": 101.13, "gamma": 95.28}, "sites": [["C", "2i", -0.0079, 0.4323, 0.3021], ["C", "2i", 0.0358, 0.2986, 0.0604], ["C", "2i", 0.0641, 0.8243, 0.0874], ["C", "2i", 0.1, 0.6898, 0.8359], ["C", "2i", 0.2223, 0.5437, 0.3395], ["C", "2i", 0.2318, 0.0447, 0.3755], ["C", "2i", 0.2675, 0.4126, 0.0998], ["C", "2i", 0.3208, 0.9321, 0.1286], ["C", "2i", 0.3601, 0.5329, 0.2374], ["C", "2i", 0.3931, 0.0726, 0.2796], ["H", "2i", 0.0978, 0.0931, 0.6198], ["H", "2i", 0.1188, 0.5588, 0.6203], ["H", "2i", 0.2804, 0.7745, 0.8625], ["H", "2i", 0.2967, 0.6402, 0.4462], ["H", "2i", 0.3876, 0.2179, 0.2787], ["H", "2i", 0.3719, 0.4057, 0.0196], ["H", "2i", 0.3377, 1.0078, 0.0529], ["H", "2i", 0.4191, 0.9307, 0.6676], ["H", "2i", 0.4493, 0.83, 0.1144], ["H", "2i", 0.4602, 0.3804, 0.7338], ["O", "2i", 0.289, 0.1294, 0.5047], ["N", "2i", 0.0142, 0.9283, 0.3151], ["N", "2i", 0.075, 0.175, 0.8251]], "relaxed_in": "r²SCAN+rVV10", "starting_structure": "a measured one from the Crystallography Open Database"}, "ground_state": {"method": "r²SCAN+rVV10", "program": "our DFT code", "energy_above_hull_meV_per_atom": 200, "magnetic_order": "none"}, "notes_on_the_results": {"notes": ["The remaining notes are on the crystal's structure and ground state.", "Its volume ends 8% smaller and its cell's b ends 8% shorter than in the measured structure from which it began. The calculation leaves out thermal and zero-point expansion."]}, "run_times": {"this_property": ["Our DFT code, r²SCAN+rVV10 single point with Bader charges (46 atoms, 120 k-points): 43 s on 16 vCPUs (Intel Xeon)."]}}